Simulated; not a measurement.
{"step": "CH2C(O)CHC(CH2)O* + O* → CH2C(O)CHC(CH)O* + OH*", "face": "Rh(111)", "about": "Part of a network of reactions for the thermal atomic layer deposition of Rh on itself. The slab was cut from the crystal at rev-vdW-DF2's lattice (a = 3.811 Å), and is 6.6 Å thick, with its lowest 50% of atoms held. In rev-vdW-DF2's tests of this slab with Cl, CO and an adatom, a finer k-mesh than the energies' moved an energy of adsorption by up to 0.01 eV (0.6%), a wider cell (where the site was the same) by 0.04 eV (2.1%), and more held layers by 0.06 eV (3.0%), where the percentages are of those energies' mean size. The clean slab has no moment in rev-vdW-DF2, but r²SCAN+rVV10 has a magnetic state that is 3 meV an atom lower, which isn't used.", "method": "Plane-wave PAW DFT in our DFT code. rev-vdW-DF2 made the structures and vibrations, from starts that learned potentials proposed, and r²SCAN+rVV10, optB88-vdW and RPBE are single points on those structures. optB88-vdW is close kin to rev-vdW-DF2, so their agreement shows little, and RPBE has no dispersion, so it binds large fragments too weakly. A star marks what is adsorbed. Each fragment is alone in its cell on a clean face, where a film that grows is crowded and rough. Energies are electronic, with no zero-point energy unless they say so. The slab is Rh64, with its lowest 32 atoms held, in a cell of 1.01 nm² by 22.5 Å, with a dipole correction. Its k-mesh is 2×2 shifted for structures and 3×3 shifted for energies, which are extrapolated from a Gaussian smearing of 0.2 eV. Each energy had a search for lower electronic states. rev-vdW-DF2's also tested for a magnet, and the other methods have spin only where it found one. Wavenumbers are with the slab held still, so by the reduced mass the stretch of a bond to one of its atoms is too low, by up to about half where that atom is much the lighter. Reactants and products are each at their lowest found, and apart, from runs that aren't among those timed here. Atoms count as bonded within 1.22 times the sum of their covalent radii plus 0.1 Å, and hollows of different stacking aren't told apart.", "search": "The learned potential PET-MAD began 18 scans and 40 guesses with the bonds half made, and refined the lowest, which it also tried at 24 other places. Another learned potential climbed from 32 copies of the lowest tops. DFT tried 3 of the lowest paths, and a lower one may exist. Moves between sites and conformers are taken to be faster than the step. One calculator jumped between all these structures, which is the likely cause of any warning on its trajectory's energy.", "known_errors": ["Against 15 barriers of small molecules on Ru, Rh, Ir and NiAl, derived from measurements (three are those of functionals that match molecular beams, one of them RPBE), the mean absolute error was 0.41 eV (46% of the mean size) in rev-vdW-DF2, 0.50 (55%) in r²SCAN+rVV10, 0.35 (39%) in optB88-vdW and 0.16 (18%) in RPBE. On average rev-vdW-DF2 put the 7 from the gas 0.56 eV (77%) too low, the 5 splittings on the surface 0.29 eV (31%) too low and the 3 recombinations 0.28 eV (22%) too high. In rev-vdW-DF2, 29 differences between them of over 0.2 eV (0.87 on average) were 58% off, and 86% had the right sign. So rev-vdW-DF2 missed our pass mark (0.2 eV and 25%, with differences under 50% off and 85% right in sign). RPBE met it. Trends between faces are barely tested. No measured case had a halogen, a precursor or a large ligand, or was on Mo or a silicide.", "A random 162 steps were searched again on PET-MAD alone, about three times as hard and from another seed. In rev-vdW-DF2 its top was over 0.1 eV lower (about 14% of a typical barrier) in 24, and that much higher in 11. Only 10 of the lower ones were converged saddles that lead to the products, and those were at most 0.5 eV lower.", "As a test of the program alone, VASP made r²SCAN+rVV10 single points on the same structures for 1099 steps of smaller fragments without spin. Its barriers differed from our DFT code's by a mean 0.004 eV (0.6% of their mean size), and by at most 0.03."], "outcome": "The top is a saddle that was converged on DFT's forces, with a negative curvature along its mode. DFT relaxations from its two sides gave the structures before and after it. Those could stop at 0.05 eV/Å, so either may be a shelf and no true minimum.", "top_above_the_reactants_eV": {"rev-vdW-DF2": 1.69, "r²SCAN+rVV10": 1.82, "optB88-vdW": 1.75, "RPBE": 1.76, "range": "0.13 eV, 7% of their mean size (0.13 eV without RPBE)"}, "reaction_energy_eV": {"rev-vdW-DF2": 0.83, "r²SCAN+rVV10": 0.92, "optB88-vdW": 0.88, "RPBE": 0.68, "range": "0.24 eV, 29% of their mean size (0.09 eV without RPBE)", "signs": "agree"}, "rates": {"about": "By transition-state theory, at kT/h over the highest in free energy of the top and the two sides, with no tunnelling, diffusion or count of equivalent paths. Where two fragments meet, a constant is per site, and is to be multiplied by both coverages. The adsorbate's atoms vibrate harmonically on a rigid slab, with imaginary modes and those under 50 cm⁻¹ raised to that, which understates the entropy of what is loosely bound.", "°C": [200, 300, 400], "forward": {"rev-vdW-DF2_zero_point_change_to_the_top_eV": -0.18, "rev-vdW-DF2_prefactor_over_the_top_at_300_°C_per_s": "7.7e+12", "log10_rate_constant_per_s": {"rev-vdW-DF2": [-3.3, -0.4, 1.6], "r²SCAN+rVV10": [-4.6, -1.5, 0.7], "optB88-vdW": [-3.9, -1.0, 1.2], "RPBE": [-4.1, -1.1, 1.1], "range": [1.3, 1.1, 0.9], "range_without_RPBE": [1.3, 1.1, 0.9]}}, "backward": {"rev-vdW-DF2_zero_point_change_to_the_top_eV": -0.11, "rev-vdW-DF2_prefactor_over_the_top_at_300_°C_per_s": "7.5e+11", "log10_rate_constant_per_s": {"rev-vdW-DF2": [3.9, 5.2, 6.2], "r²SCAN+rVV10": [3.4, 4.9, 5.9], "optB88-vdW": [3.7, 5.1, 6.1], "RPBE": [1.4, 3.2, 4.5], "range": [2.5, 2.0, 1.7], "range_without_RPBE": [0.5, 0.3, 0.3]}}}, "in_rev-vdW-DF2": {"apart": {"CH2C(O)CHC(CH2)O*": "C to 1 Rh (×3); O to 1 Rh (×2)", "O*": "O to 3 Rh", "CH2C(O)CHC(CH)O*": "C to 2 Rh; C to 1 Rh (×2); O to 1 Rh", "OH*": "O to 3 Rh"}, "along_the_path": {"before": {"eV_against_the_top_on_the_structures_mesh": -1.62, "parting_C1–H3_Å": 1.09, "forming_H3–O13_Å": 2.53, "bonded": "C to 1 Rh (×3); O to 1 Rh (×2); O to 3 Rh"}, "top": {"eV_against_the_top_on_the_structures_mesh": 0.0, "parting_C1–H3_Å": 1.53, "forming_H3–O13_Å": 1.13, "bonded": "C to 1 Rh (×3); O to 1 Rh (×2); O to 2 Rh"}, "after": {"eV_against_the_top_on_the_structures_mesh": -0.14, "parting_C1–H3_Å": 2.17, "forming_H3–O13_Å": 0.99, "bonded": "C to 1 Rh (×4); O to 1 Rh (×2); O to 2 Rh"}}, "at_the_top": {"bonds_to_the_slab_Å": {"C1–Rh(s)": [1.99], "O5–Rh(s)": [2.08], "C6–Rh(s)": [2.12], "C9–Rh(s)": [2.14], "O12–Rh(s)": [2.07], "O13–Rh(s)": [2.05, 2.06]}, "own_bonds_Å": {"C1–C4": 1.46, "C4–O5": 1.31, "C4–C6": 1.46, "C6–C8": 1.47, "C8–C9": 1.45, "C8–O12": 1.32}, "bader_charge_e": -1.35, "bader_charges_e": {"C1": -0.28, "C4": 0.66, "O5": -1.01, "C6": -0.1, "C8": 0.66, "C9": -0.11, "O12": -1.02, "O13": -0.88}, "work_function_eV": {"clean": 5.43, "with_it": 5.21}, "d_band_centre_of_the_bonded_atoms_when_clean_eV": -1.77, "largest_move_of_a_slab_atom_Å": 0.09, "wavenumbers_cm-1": "944i 97 114 155 252 271 305 318 350 369 385 414 442 457 503 556 586 618 652 737 761 801 858 922 940 986 1012 1106 1136 1224 1253 1262 1283 1347 1394 2988 3004 3047 3103", "structure_Å": "C1 0.00 0.00 2.04; H2 -0.06 0.93 2.62; H3 -1.34 -0.73 2.02; C4 1.26 -0.73 2.12; O5 2.35 -0.01 2.12; C6 1.32 -2.19 2.14; H7 0.44 -2.72 2.53; C8 2.57 -2.98 2.15; C9 3.90 -2.42 2.21; H10 4.65 -3.14 2.54; H11 4.00 -1.41 2.62; O12 2.43 -4.29 2.12; O13 -2.29 -1.20 1.62; Rh(s) -0.11 0.11 0.05; Rh(s) 2.59 0.11 0.06; Rh(s) 1.19 -2.28 0.02; Rh(s) 3.94 -2.28 0.08; Rh(s) 2.53 -4.62 0.08; Rh(s) -1.55 -2.29 0.04; Rh(s) -2.85 0.04 0.09"}}, "run_times": ["a search for a fragment's poses with the learned potential PET-MAD (76 atoms): 205 s on 16 vCPUs (AMD EPYC).", "a search for a step's saddles with the learned potential PET-MAD (77 atoms): 1,217 s on 16 vCPUs (AMD EPYC).", "rev-vdW-DF2 search for a saddle and its ends in our DFT code, with the learned potential PET-MAD choosing the steps (77 atoms): 446 s on 16 vCPUs (AMD EPYC).", "rev-vdW-DF2 relaxation of a slab in our DFT code (64 atoms): 27 s on 16 vCPUs (AMD EPYC).", "rev-vdW-DF2 single point on a slab in our DFT code, with a search for lower electronic states, 3 runs (64 to 77 atoms): 21 to 254 s each on 16 vCPUs (AMD EPYC).", "r²SCAN+rVV10 single point on a slab in our DFT code, with a search for lower electronic states, 2 runs (64 to 77 atoms): 103 to 146 s each on 16 vCPUs (AMD EPYC).", "optB88-vdW single point on a slab in our DFT code, with a search for lower electronic states, 2 runs (64 to 77 atoms): 43 to 60 s each on 16 vCPUs (AMD EPYC).", "RPBE single point on a slab in our DFT code, with a search for lower electronic states, 2 runs (64 to 77 atoms): 26 to 48 s each on 16 vCPUs (AMD EPYC).", "searches for saddles and their ends with a learned potential, and not DFT (77 atoms): 12 s on one shared H100.", "rev-vdW-DF2 force constants of an adsorbate by finite differences in our DFT code, 3 runs (77 atoms): 278 to 319 s each on 16 vCPUs (AMD EPYC)."]}